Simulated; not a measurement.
{"material": "Ni(111) on Sr-ended SrZrO₃(010) (orthorhombic perovskite structure)", "family": "metal films on oxides and halides", "design": {"metal": "Ni(111)", "substrate": "SrZrO3(010):Sr"}, "interface": "Ni(111) on Sr-ended SrZrO₃(010) (orthorhombic perovskite structure)", "metal_structure": "fcc", "model": "A clean film on a clean face, at 0 K. It is strained to a common cell with at least six of its atoms to a layer, and never to a smaller one or a multiple of that, even where the two lattices match, so it usually meets the face at many different sites. The work of adhesion is the work to part them, or twice the metal's surface energy if that is less. The contact angle follows from it by the Young–Dupré equation.", "method": "r²SCAN+rVV10 with PAW at 450 eV, in the DFT code. The learned potential PET-MAD searched for the face's reconstruction and the film's placing, and DFT relaxed the lowest that it found, with the ceramic's lower half held and the film's outer layers rigid. There is no dipole correction. Each material's crystal and surface energy, and an insulator's band edges, were calculated once beforehand, and aren't among this design's timed runs.", "check_against_measurements": {"summary": "The work of adhesion was compared with published wetting, mostly read at second hand (Harding 1970, Ogino 1973, Li 1992, Gladkikh 2015, and others). Nearly all is of liquid drops, whose works were divided by 0.78, the median ratio of the liquids' measured tensions to the calculated surface energies. On 46 pairs, changes were 0.73 J/m² off, against 0.84 for predicting none, but changes of substrate alone were no better than predicting none, and Fe, Co and Ni on silica came out about 1 J/m² too low. So the least change is supported only for a change of metal. A single contact angle, fitted to all pairs, does better, at 0.60. Pairs that reacted in the laboratory were left out, though some are allowed here, such as Ti on MgO. The angle was not scored, and the height and the barrier are unchecked. Three pairs that were found later, on Y₂O₃ and BaTiO₃, were missed by 0.4 to 0.6 J/m², and leave those figures nearly as they are. Only 16 of the listed crystals were compared, so the rest are unchecked, as are films of Sb, Bi and compounds.", "properties": {"work of adhesion": {"bar": "missed, with an error in a change of 0.73 J/m² where at most 0.45 was allowed, and 73% of signs right where 80% were needed", "least_change_taken_as_resolved": "0.8 J/m²"}}, "failed": {"a work of adhesion's change between two substrates": "an error in a change of 0.68 J/m², against a bar of 0.45 and 0.60 for predicting no change"}}, "warnings": ["This face's ending names its highest atoms, or an ionic crystal's highest cation, which needn't make up its whole outer plane.", "The pair was screened for reactions by a potential with no spin, which can miss this metal's."], "work_of_adhesion_J_per_m2": 1.25, "work_to_part_J_per_m2": 1.25, "work_to_part_before_sides_relax_J_per_m2": 1.98, "work_to_part_by_PET_MAD_J_per_m2": 1.04, "given_back_as_sides_relax_J_per_m2": {"film": 0.62, "ceramic": 0.12}, "contact_angle_degrees": 120, "metal_surface_energy_J_per_m2": 2.47, "ceramic_surface_energy_mean_of_both_faces_J_per_m2": 1.45, "first_layer_above_highest_ceramic_atom_angstrom": 2.35, "first_layer_to_nearest_ceramic_atom": {"Ni–Sr": {"least_angstrom": 2.83, "mean_angstrom": 3.16, "film_atoms": 20, "film_atoms_near_the_least": 8, "near_means_within_angstrom": 0.35}, "Ni–O": {"least_angstrom": 1.93, "mean_angstrom": 2.94, "film_atoms": 20, "film_atoms_near_the_least": 6, "near_means_within_angstrom": 0.35}, "Ni–Zr": {"least_angstrom": 3.93, "mean_angstrom": 4.77, "film_atoms": 20, "film_atoms_near_the_least": 6, "near_means_within_angstrom": 0.35}}, "in_the_top_angstrom_of_a_cell_of_the_bare_face": "2 O and 2 Sr", "area_angstrom2": 100.9, "film_principal_strains": [0.0044, -0.0344], "angle_as_laid_between_film_shortest_in_plane_bond_and_face_shortest_repeat_degrees": 13.9, "k_mesh": [3, 2, 1], "electron_barrier_with_HSE06_edges_eV": 2.09, "ceramic_HSE06_gap_on_its_mesh_eV": 5.34, "barrier_range_over_the_middle_atoms_eV": 0.66, "barrier_definition": "The bulk's HSE06 conduction edge, lined up on the electrostatic potential at the slab's middle atoms, less the slab's r²SCAN+rVV10 Fermi level. The range is the span of those atoms' line-ups. That span is between single sites of a thin, relaxed slab, and isn't the mean's error. In 173 test designs the innermost atoms alone moved the mean by at most about 0.25 eV.", "bulk_HSE06_and_r2SCAN_edges_seconds_on_16_CPUs": 61, "crystals": ["SrZrO₃ is indexed in Pnma, with a = 5.824 Å, b = 8.187 Å, c = 5.776 Å, as DFT relaxed it. It started from the Crystallography Open Database's entry 1528398, which PET-MAD relaxed first."], "structure_relaxed_by_PET_MAD": {"cell_angstrom": [[5.776, 5.824, 0.0], [-11.552, 5.824, 0.0], [0.0, 0.0, 25.853]], "elements": ["Sr", "Sr", "Sr", "Sr", "Sr", "Sr", "O", "O", "O", "O", "O", "O", "O", "O", "O", "O", "O", "O", "Zr", "Zr", "Zr", "Zr", "Zr", "Zr", "O", "O", "O", "O", "O", "O", "Sr", "Sr", "Sr", "Sr", "Sr", "Sr", "O", "O", "O", "O", "O", "O", "O", "O", "O", "O", "O", "O", "Zr", "Zr", "Zr", "Zr", "Zr", "Zr", "O", "O", "O", "O", "O", "O", "Ni", "Ni", "Ni", "Ni", "Ni", "Ni", "Ni", "Ni", "Ni", "Ni", "Ni", "Ni", "Ni", "Ni", "Ni", "Ni", "Ni", "Ni", "Ni", "Ni", "Ni", "Ni", "Ni", "Ni", "Ni", "Ni", "Ni", "Ni", "Ni", "Ni", "Ni", "Ni", "Ni", "Ni", "Ni", "Ni", "Ni", "Ni", "Ni", "Ni", "Ni", "Ni", "Ni", "Ni", "Ni", "Ni", "Ni", "Ni", "Ni", "Ni", "Ni", "Ni", "Ni", "Ni", "Ni", "Ni", "Ni", "Ni", "Ni", "Ni", "Ni", "Ni", "Ni", "Ni", "Ni", "Ni", "Ni", "Ni", "Ni", "Ni", "Ni", "Ni", "Ni", "Ni", "Ni", "Ni", "Ni", "Ni", "Ni", "Ni"], "positions_angstrom": [[-2.869, 5.767, 11.663], [-8.572, 5.689, 11.736], [2.92, 5.69, 11.736], [0.018, 8.655, 11.643], [-5.791, 8.574, 11.743], [-0.116, 2.814, 11.746], [-2.836, 3.142, 11.897], [-2.544, 8.62, 11.88], [-8.384, 8.81, 11.904], [5.502, 5.932, 11.904], [-0.358, 6.042, 11.877], [-5.852, 5.692, 11.885], [1.677, 7.056, 10.054], [-4.142, 7.087, 10.006], [-9.874, 7.057, 10.063], [-4.579, 4.126, 9.879], [-4.526, 9.989, 10.121], [1.22, 4.164, 10.111], [-2.917, 2.932, 9.837], [-2.891, 8.731, 9.848], [-8.688, 8.743, 9.868], [-5.753, 5.813, 9.824], [-5.752, 11.653, 9.868], [0.009, 5.848, 9.854], [-1.642, 4.576, 9.578], [-7.451, 4.59, 9.598], [4.13, 4.579, 9.576], [-1.228, 1.684, 9.625], [-1.241, 7.488, 9.482], [-7.015, 7.482, 9.634], [2.927, 6.005, 7.75], [-2.849, 6.005, 7.75], [-8.625, 6.005, 7.75], [-0.039, 3.093, 7.75], [-5.815, 3.093, 7.75], [-5.815, 8.917, 7.75], [-3.323, 2.802, 7.75], [-3.323, 8.626, 7.75], [2.453, 2.802, 7.75], [-5.341, 5.714, 7.75], [-11.118, 5.714, 7.75], [0.435, 5.714, 7.75], [-1.344, 1.547, 6.087], [-1.344, 7.371, 6.087], [-7.12, 7.371, 6.087], [-1.545, 4.459, 6.086], [-7.321, 4.459, 6.086], [4.231, 4.459, 6.086], [-5.714, 5.855, 5.811], [-11.49, 5.855, 5.811], [0.062, 5.855, 5.811], [-2.95, 2.943, 5.811], [-2.95, 8.767, 5.811], [2.826, 2.943, 5.811], [-4.481, 4.221, 5.501], [-4.481, 10.045, 5.501], [1.296, 4.221, 5.501], [1.592, 7.133, 5.5], [-4.184, 7.133, 5.5], [-9.96, 7.133, 5.5], [-5.809, 11.682, 13.783], [-6.372, 9.38, 14.469], [-7.492, 13.415, 14.383], [-8.076, 11.08, 14.498], [-2.861, 14.588, 13.786], [-3.506, 12.291, 14.449], [-9.855, 12.845, 14.404], [-10.378, 10.506, 14.344], [-5.167, 14.001, 14.471], [-11.634, 14.508, 14.425], [-12.125, 12.156, 13.786], [-6.955, 15.758, 14.43], [-13.293, 16.319, 14.45], [-13.956, 14.067, 13.768], [-8.787, 17.408, 14.444], [-9.176, 15.066, 13.755], [-15.617, 15.79, 14.341], [-16.168, 13.404, 14.417], [-11.122, 16.969, 13.728], [-12.723, 18.691, 14.384], [-4.714, 12.779, 16.408], [-5.283, 10.488, 16.301], [-6.438, 14.546, 16.397], [-6.991, 12.201, 16.327], [-7.596, 9.86, 16.416], [-2.403, 13.398, 16.307], [-8.763, 14.002, 16.302], [-9.334, 11.641, 16.396], [-4.098, 15.12, 16.307], [-10.408, 15.779, 15.961], [-11.045, 13.396, 16.4], [-11.645, 11.09, 16.29], [-12.168, 17.436, 16.326], [-12.753, 15.126, 16.409], [-13.313, 12.849, 16.02], [-8.155, 16.305, 16.411], [-14.514, 16.866, 16.394], [-15.049, 14.53, 16.284], [-9.878, 18.048, 16.414], [-17.394, 13.949, 16.394], [-3.695, 13.817, 18.352], [-4.272, 11.487, 18.352], [-5.428, 15.564, 18.352], [-6.005, 13.234, 18.352], [-6.583, 10.904, 18.352], [-7.161, 8.575, 18.352], [-7.738, 14.982, 18.352], [-8.316, 12.652, 18.352], [-8.893, 10.322, 18.352], [-9.471, 16.729, 18.352], [-10.049, 14.399, 18.352], [-10.626, 12.069, 18.352], [-11.204, 18.476, 18.352], [-11.781, 16.146, 18.352], [-12.359, 13.817, 18.352], [-12.937, 11.487, 18.352], [-13.514, 17.894, 18.352], [-14.092, 15.564, 18.352], [-14.67, 13.234, 18.352], [-16.402, 14.982, 18.352], [-5.62, 11.875, 20.353], [-6.198, 9.546, 20.353], [-7.353, 13.623, 20.353], [-7.931, 11.293, 20.353], [-2.732, 14.787, 20.353], [-3.31, 12.458, 20.353], [-9.664, 13.04, 20.353], [-10.241, 10.71, 20.353], [-5.043, 14.205, 20.353], [-11.396, 14.787, 20.353], [-11.974, 12.458, 20.353], [-6.776, 15.952, 20.353], [-13.129, 16.535, 20.353], [-13.707, 14.205, 20.353], [-8.508, 17.7, 20.353], [-9.086, 15.37, 20.353], [-15.44, 15.952, 20.353], [-16.017, 13.623, 20.353], [-10.819, 17.117, 20.353], [-12.552, 18.864, 20.353]]}, "structure_relaxed_by_DFT": {"cell_angstrom": [[5.776, 5.824, 0.0], [-11.552, 5.824, 0.0], [0.0, 0.0, 25.853]], "elements": ["Sr", "Sr", "Sr", "Sr", "Sr", "Sr", "O", "O", "O", "O", "O", "O", "O", "O", "O", "O", "O", "O", "Zr", "Zr", "Zr", "Zr", "Zr", "Zr", "O", "O", "O", "O", "O", "O", "Sr", "Sr", "Sr", "Sr", "Sr", "Sr", "O", "O", "O", "O", "O", "O", "O", "O", "O", "O", "O", "O", "Zr", "Zr", "Zr", "Zr", "Zr", "Zr", "O", "O", "O", "O", "O", "O", "Ni", "Ni", "Ni", "Ni", "Ni", "Ni", "Ni", "Ni", "Ni", "Ni", "Ni", "Ni", "Ni", "Ni", "Ni", "Ni", "Ni", "Ni", "Ni", "Ni", "Ni", "Ni", "Ni", "Ni", "Ni", "Ni", "Ni", "Ni", "Ni", "Ni", "Ni", "Ni", "Ni", "Ni", "Ni", "Ni", "Ni", "Ni", "Ni", "Ni", "Ni", "Ni", "Ni", "Ni", "Ni", "Ni", "Ni", "Ni", "Ni", "Ni", "Ni", "Ni", "Ni", "Ni", "Ni", "Ni", "Ni", "Ni", "Ni", "Ni", "Ni", "Ni", "Ni", "Ni", "Ni", "Ni", "Ni", "Ni", "Ni", "Ni", "Ni", "Ni", "Ni", "Ni", "Ni", "Ni", "Ni", "Ni", "Ni", "Ni"], "positions_angstrom": [[-2.849, 5.767, 11.626], [-8.561, 5.68, 11.701], [2.928, 5.667, 11.705], [0.011, 8.65, 11.616], [-5.79, 8.559, 11.713], [-0.131, 2.805, 11.707], [-2.807, 3.152, 11.897], [-2.518, 8.624, 11.868], [-8.335, 8.826, 11.877], [5.453, 5.957, 11.876], [-0.367, 6.054, 11.883], [-5.88, 5.698, 11.89], [1.679, 7.056, 10.062], [-4.152, 7.095, 10.014], [-9.879, 7.061, 10.075], [-4.57, 4.133, 9.891], [-4.52, 9.996, 10.14], [1.223, 4.164, 10.12], [-2.914, 2.927, 9.824], [-2.89, 8.73, 9.835], [-8.685, 8.738, 9.848], [-5.752, 5.81, 9.812], [-5.755, 11.651, 9.849], [0.015, 5.845, 9.848], [-1.634, 4.573, 9.586], [-7.446, 4.586, 9.591], [4.135, 4.575, 9.559], [-1.233, 1.683, 9.604], [-1.242, 7.484, 9.492], [-7.021, 7.472, 9.624], [2.927, 6.005, 7.75], [-2.849, 6.005, 7.75], [-8.625, 6.005, 7.75], [-0.039, 3.093, 7.75], [-5.815, 3.093, 7.75], [-5.815, 8.917, 7.75], [-3.323, 2.802, 7.75], [-3.323, 8.626, 7.75], [2.453, 2.802, 7.75], [-5.341, 5.714, 7.75], [-11.118, 5.714, 7.75], [0.435, 5.714, 7.75], [-1.344, 1.547, 6.087], [-1.344, 7.371, 6.087], [-7.12, 7.371, 6.087], [-1.545, 4.459, 6.086], [-7.321, 4.459, 6.086], [4.231, 4.459, 6.086], [-5.714, 5.855, 5.811], [-11.49, 5.855, 5.811], [0.062, 5.855, 5.811], [-2.95, 2.943, 5.811], [-2.95, 8.767, 5.811], [2.826, 2.943, 5.811], [-4.481, 4.221, 5.501], [-4.481, 10.045, 5.501], [1.296, 4.221, 5.501], [1.592, 7.133, 5.5], [-4.184, 7.133, 5.5], [-9.96, 7.133, 5.5], [-5.793, 11.696, 13.78], [-6.365, 9.392, 14.49], [-7.475, 13.421, 14.404], [-8.059, 11.085, 14.51], [-2.854, 14.601, 13.785], [-3.492, 12.296, 14.466], [-9.834, 12.85, 14.438], [-10.359, 10.508, 14.372], [-5.152, 14.003, 14.478], [-11.573, 14.571, 14.448], [-12.101, 12.191, 13.842], [-6.942, 15.765, 14.461], [-13.282, 16.328, 14.473], [-13.927, 14.078, 13.812], [-8.735, 17.461, 14.456], [-9.171, 15.098, 13.796], [-15.611, 15.803, 14.374], [-16.162, 13.419, 14.454], [-11.081, 16.984, 13.77], [-12.717, 18.71, 14.405], [-4.736, 12.749, 16.425], [-5.308, 10.452, 16.351], [-6.462, 14.506, 16.418], [-7.021, 12.171, 16.365], [-7.618, 9.833, 16.437], [-2.425, 13.361, 16.347], [-8.778, 13.955, 16.33], [-9.358, 11.599, 16.42], [-4.126, 15.085, 16.35], [-10.461, 15.713, 16.176], [-11.076, 13.35, 16.411], [-11.663, 11.042, 16.326], [-12.206, 17.41, 16.346], [-12.795, 15.085, 16.42], [-13.36, 12.792, 16.173], [-8.184, 16.264, 16.42], [-14.542, 16.83, 16.416], [-15.091, 14.504, 16.328], [-9.914, 18.007, 16.426], [-17.427, 13.914, 16.42], [-3.735, 13.766, 18.394], [-4.313, 11.436, 18.394], [-5.468, 15.513, 18.394], [-6.046, 13.184, 18.394], [-6.623, 10.854, 18.394], [-7.201, 8.524, 18.394], [-7.778, 14.931, 18.394], [-8.356, 12.601, 18.394], [-8.934, 10.271, 18.394], [-9.511, 16.678, 18.394], [-10.089, 14.348, 18.394], [-10.666, 12.019, 18.394], [-11.244, 18.425, 18.394], [-11.822, 16.096, 18.394], [-12.399, 13.766, 18.394], [-12.977, 11.436, 18.394], [-13.554, 17.843, 18.394], [-14.132, 15.513, 18.394], [-14.71, 13.184, 18.394], [-16.442, 14.931, 18.394], [-5.66, 11.825, 20.395], [-6.238, 9.495, 20.395], [-7.393, 13.572, 20.395], [-7.971, 11.242, 20.395], [-2.772, 14.737, 20.395], [-3.35, 12.407, 20.395], [-9.704, 12.989, 20.395], [-10.281, 10.66, 20.395], [-5.083, 14.154, 20.395], [-11.437, 14.737, 20.395], [-12.014, 12.407, 20.395], [-6.816, 15.902, 20.395], [-13.169, 16.484, 20.395], [-13.747, 14.154, 20.395], [-8.548, 17.649, 20.395], [-9.126, 15.319, 20.395], [-15.48, 15.902, 20.395], [-16.057, 13.572, 20.395], [-10.859, 17.066, 20.395], [-12.592, 18.814, 20.395]]}, "run_times": ["search of a film's placings with PET-MAD (140 atoms): 76 s on 16 vCPUs (Intel Xeon).", "r²SCAN+rVV10 relaxation of a slab (140 atoms): 1,070 s on 60 vCPUs (AMD EPYC).", "r²SCAN+rVV10 relaxation of a slab, 5 runs (60 to 80 atoms): 40 to 5,112 s each on 16 vCPUs (AMD EPYC, Intel Xeon).", "r²SCAN+rVV10 levels of a slab (140 atoms): 140 s on 60 vCPUs (AMD EPYC)."]}